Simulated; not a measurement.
{"formula": "MgAg2Cd", "space_group": "Fm-3m", "property": "orbital make-up of the electronic states", "method": {"name": "r²SCAN, with Löwdin's projections of the states", "program": "our DFT code", "known_error": "In our tests on 61 crystals, our DFT code and VASP agreed within 0.05 eV on a centre and 1 point on a share nine times in ten, but another choice of orbitals often changes a share by 10 to 60% of itself, and typically moves a centre by 0.1 eV, or by 0.3 for an early metal's d and 0.7 for a metal's p."}, "notes": ["Our DFT code projects the states on free atoms' orbitals, made orthogonal by Löwdin's method, and our own script averages over energy, so counts and shares are approximate.", "A shell's centre is the mean energy of the middle 80% of its filled states, over all its element's atoms, and its marks are the means around their 10% and 90% points. Its count includes its share of the bonds, so a formally empty shell has one too.", "In our tests against measurement (in arXiv:1505.05245 and arXiv:2007.11150), r²SCAN put the d states of Zn and Cd 1.6 to 3.2 eV too high.", "Energies are from the Fermi level, and states are counted down to −12 eV, or −17 for Cd 4d. A shell may have gaps between its marks, so its centre is a mean and needn't be a level. Weight in a distant band can pull a mark far out, and the centre too.", "Densities of states are of both spins, and are converged to about 5%, except beside narrow peaks and in dips. Those at the Fermi level are averaged over about 0.1 eV, so beside a steep edge they take in its tail."], "caution": "Some of these results are doubtful; see the notes after them.", "values": {"filled_shells": {"Ag 4d": {"electrons_per_atom": 9.9, "centre_eV": -5.26, "lower_mark_eV": -6.0, "upper_mark_eV": -4.6}, "Cd 4d": {"electrons_per_atom": 10.0, "centre_eV": -9.33, "lower_mark_eV": -9.4, "upper_mark_eV": -9.0}}, "states_at_the_fermi_level_per_eV_per_atom": 0.26, "mean_states_per_eV_per_atom_in_ranges_from_the_fermi_level": {"−1.5 to 0 eV": 0.29, "−0.3 to 0 eV": 0.27, "0 to 0.3 eV": 0.25, "0 to 1.5 eV": 0.22}, "shares_at_the_fermi_level_percent": {"Ag 4d": 5, "the rest": 95}, "states_at_the_fermi_level_per_eV_per_atom_of_its_element": {"Ag 4d": 0.026, "Cd 4d": 0.005}}, "structure": {"cell": {"a": 6.64}, "sites": [["Mg", "4a", 0, 0, 0], ["Ag", "8c", 0.25, 0.25, 0.25], ["Cd", "4b", 0.5, 0.5, 0.5]], "relaxed_in": "r²SCAN", "starting_structure": "a measured one from the Crystallography Open Database"}, "ground_state": {"method": "r²SCAN", "program": "our DFT code", "energy_above_hull_meV_per_atom": 0, "magnetic_order": "none"}, "notes_on_the_results": {"notes": ["Within 1.5 eV of the Fermi level the density of states, per eV and atom and averaged over about 0.1 eV, is highest (0.32) at −1.25 eV. Within 1.5 eV of the Fermi level it is lowest (0.18) at +1.25 eV.", "The rest of the states lies in shells that aren't named, such as most elements' outer s, or in no orbital, as between the atoms. At the Fermi level it is so large that the named shells are a poor description. Most metals' empty p shells aren't projected on, so their neighbours' counts and shares take in part of that weight.", "The remaining notes are on the crystal's structure and ground state.", "Learned potentials relaxed some other structures of this formula and put them higher, and DFT didn't calculate them, so one may still be lower."]}, "run_times": {"this_property": ["Our DFT code, r²SCAN single point with density of states (4 atoms, 9×9×9 k-mesh, 17×17×17 k-mesh for the density of states): 9 s on 4 vCPUs (AMD EPYC)."]}}